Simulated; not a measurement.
{"material": "amorphous C₉₄Si₆ at 2.103 g/cm³", "family": "covalent amorphous films", "design": {"base": "C", "second": "Si", "second_percent": 6, "third": null, "third_percent": 0, "fourth": null, "fourth_percent": 0, "packing": 64}, "nominal_atomic_percent": {"C": 94.0, "Si": 6.0}, "method": "One cell of this glass, which learned potentials quenched from the melt and DFT then relaxed. One cell's values scatter about the glass's. Springs hindered gas molecules from forming while it was hot, and where there is Si they also hinder any O from bonding to C or H. The density is an input. So fast a quench leaves far more dangling bonds than a real film has, and the composition may really crystallise or unmix. VASP then calculated the cells in r²SCAN+rVV10 at one k-point, without spin. A cell counts as relaxed if no force is over 0.15 eV/Å. A learned potential proposes how the ions follow a strain or a field, and directions in which it slides are pinned. That can leave one cell's modulus a fifth too high. The moduli are Voigt's averages, an upper bound. Neighbours are counted within 0.4 Å of the sum of their covalent radii but not across four-membered rings, and their means are over the atoms other than hydrogen. The mean bond length averages each kind of bond's median, and leaves out bonds to hydrogen. The formation energy is from the elements' crystals and molecules, whose runs had their own cutoff and k-meshes, with no correction. The electrons' responses are plain r²SCAN's. The spectrum is of independent electrons on a finer mesh, with the empty bands raised by HSE06's shift. The index is at 633 nm, from ε∞ in a finite field, with that spectrum's dispersion. A defect's absorption can pull a cell's index below √ε∞.", "check_against_measurements": {"summary": "Against measurements on deposited films, at their measured densities, this method's mean error, and its root-mean-square error in a change, were: Young's modulus 15% high and 31% (9 cases, and 4 with no value); index 31% high and 76% (10 cases, and 7 with no value); dielectric constant κ 4% low and 23% (13 cases, and 1 with no value). Over amorphous materials of all sorts, they were 1% high and 2% for 50 bond lengths, and 1% high and 13% for 53 coordination numbers. The index did no better than predicting no change. No formation energy or thermal conductivity was compared.", "properties": {"Young's modulus": {"bar": "missed, with an error in a change of 31%, against a bar of 22% and 143% for predicting no change", "least_change_taken_as_resolved": "37%"}, "dielectric constant κ": {"bar": "missed, with an error in a change of 23%, against a bar of 15% and 40% for predicting no change", "least_change_taken_as_resolved": "27%"}, "mean bond length": {"bar": "missed, with an error in a change of 2.7% among films, against a bar of 2% and 22% for predicting no change", "least_change_taken_as_resolved": "4%"}, "mean coordination number": {"bar": "missed, with an error in a change of 13% (15% among films), against a bar of 10% and 69% for predicting no change", "least_change_taken_as_resolved": "17%"}}, "failed": {"refractive index": "an error in a change of 76%, against a bar of 3.5% and 18% for predicting no change"}}, "atoms_in_the_cell": {"C": 94, "Si": 6}, "density_g_per_cm3": 2.103, "youngs_modulus_gpa": 189.137, "mean_coordination": 2.98, "mean_bond_length_angstrom": 1.487, "formation_energy_ev_per_atom": 0.593, "pressure_gpa": 1.288, "bulk_modulus_gpa": 125.912, "shear_modulus_gpa": 75.677, "hse06_gap_between_levels_at_gamma_ev": 0.244, "failures": ["It gave no response to a field. Its gap in r²SCAN is under 0.25 eV, which is too narrow for a finite field."], "structure_from_the_learned_potential": {"cubic_cell_side_angstrom": 10.081, "positions_angstrom": {"C": [[0.993, 3.435, 9.398], [4.847, 8.166, 8.342], [8.657, 6.002, 4.644], [9.133, 10.05, 9.43], [3.286, 8.091, 3.809], [4.12, 4.292, 4.935], [5.448, 9.888, 4.077], [2.911, 0.017, 6.778], [0.031, 9.932, 0.343], [0.829, 1.887, 6.111], [4.266, 6.12, 6.93], [0.718, 5.553, 3.689], [1.183, 2.945, 7.005], [3.488, 5.575, 0.452], [4.428, 8.137, 0.566], [0.024, 9.628, 6.342], [5.195, 2.996, 1.369], [0.638, 1.382, 3.695], [0.96, 8.762, 5.784], [3.969, 6.094, 9.318], [3.263, 9.068, 4.777], [1.486, 4.535, 1.348], [9.369, 0.925, 3.775], [8.779, 9.281, 6.427], [7.837, 0.13, 6.983], [3.693, 5.489, 8.046], [6.795, 8.41, 5.981], [2.375, 3.649, 6.783], [7.842, 7.818, 9.279], [8.087, 6.476, 9.487], [9.545, 5.103, 3.999], [5.258, 0.634, 8.427], [3.351, 2.047, 3.295], [4.253, 0.364, 6.253], [7.803, 5.324, 8.676], [5.675, 6.294, 5.081], [1.357, 0.456, 0.325], [0.439, 7.555, 5.169], [4.277, 7.442, 1.724], [2.511, 4.633, 0.387], [1.598, 5.165, 2.586], [2.834, 4.352, 7.984], [2.406, 0.251, 8.035], [6.401, 2.955, 3.672], [6.612, 9.764, 6.623], [8.203, 8.179, 5.82], [5.543, 8.724, 3.274], [6.67, 0.47, 3.938], [0.83, 1.81, 2.287], [7.465, 7.203, 2.484], [4.99, 9.531, 9.016], [6.135, 3.918, 7.911], [0.14, 0.91, 6.754], [2.704, 6.026, 2.704], [2.619, 2.429, 4.453], [8.509, 1.975, 4.056], [0.36, 3.057, 8.247], [6.875, 8.449, 2.891], [5.396, 0.396, 6.99], [8.795, 6.085, 0.568], [5.27, 1.842, 9.17], [8.985, 3.04, 8.377], [2.024, 0.359, 9.202], [4.266, 0.698, 1.059], [7.117, 4.109, 3.099], [3.144, 1.135, 2.087], [0.03, 2.842, 1.881], [7.113, 1.808, 4.038], [8.655, 7.158, 1.663], [3.08, 3.489, 5.432], [8.92, 9.832, 3.142], [2.449, 7.001, 3.699], [4.4, 8.065, 2.968], [6.734, 5.093, 7.9], [4.441, 7.398, 9.414], [3.611, 6.233, 1.671], [5.59, 2.964, 8.478], [9.098, 7.215, 5.233], [2.319, 9.239, 5.817], [0.343, 3.791, 0.71], [8.258, 8.973, 9.383], [9.251, 4.69, 0.284], [4.345, 9.936, 4.922], [1.367, 1.811, 4.749], [1.862, 1.071, 1.545], [5.791, 7.462, 5.935], [1.213, 6.731, 4.311], [4.89, 7.404, 7.075], [2.218, 4.037, 9.233], [4.642, 5.484, 5.594], [8.6, 4.202, 9.207], [4.892, 1.902, 0.528], [4.555, 9.548, 0.333], [7.565, 9.617, 3.299]], "Si": [[6.449, 4.323, 1.261], [8.938, 3.557, 3.227], [4.686, 3.229, 3.254], [7.013, 5.859, 3.826], [9.452, 8.82, 1.713], [8.881, 1.27, 8.001]]}}, "structure_relaxed_by_dft": {"cubic_cell_side_angstrom": 10.081, "positions_angstrom": {"C": [[1.008, 3.453, 9.401], [4.804, 8.188, 8.35], [8.655, 5.998, 4.632], [9.164, 9.994, 9.437], [3.275, 8.092, 3.811], [4.09, 4.306, 4.944], [5.454, 9.874, 4.091], [2.92, 0.085, 6.777], [0.07, 9.879, 0.35], [0.788, 1.896, 6.111], [4.238, 6.136, 6.93], [0.727, 5.544, 3.698], [1.16, 2.935, 7.021], [3.521, 5.561, 0.467], [4.421, 8.139, 0.586], [0.018, 9.625, 6.351], [5.127, 3.034, 1.362], [0.62, 1.386, 3.678], [0.966, 8.764, 5.797], [3.977, 6.09, 9.327], [3.241, 9.089, 4.779], [1.511, 4.536, 1.357], [9.354, 0.93, 3.742], [8.774, 9.283, 6.419], [7.84, 0.136, 6.984], [3.697, 5.481, 8.047], [6.788, 8.424, 5.982], [2.384, 3.621, 6.799], [7.835, 7.791, 9.239], [8.082, 6.453, 9.483], [9.535, 5.11, 3.976], [5.278, 0.636, 8.435], [3.343, 2.012, 3.331], [4.26, 0.397, 6.252], [7.788, 5.279, 8.696], [5.679, 6.289, 5.108], [1.368, 0.461, 0.316], [0.444, 7.543, 5.179], [4.308, 7.427, 1.74], [2.54, 4.623, 0.397], [1.629, 5.151, 2.601], [2.877, 4.317, 7.987], [2.469, 0.287, 8.048], [6.381, 2.952, 3.647], [6.611, 9.769, 6.63], [8.197, 8.182, 5.803], [5.552, 8.701, 3.301], [6.663, 0.472, 3.887], [0.829, 1.834, 2.283], [7.468, 7.195, 2.472], [4.976, 9.529, 9.019], [6.15, 3.876, 7.839], [0.119, 0.907, 6.751], [2.746, 5.996, 2.732], [2.583, 2.431, 4.467], [8.502, 1.984, 4.036], [0.358, 3.076, 8.26], [6.884, 8.44, 2.863], [5.409, 0.422, 6.995], [8.844, 6.096, 0.554], [5.271, 1.846, 9.172], [8.992, 3.01, 8.426], [2.01, 0.446, 9.19], [4.244, 0.704, 1.056], [7.074, 4.115, 3.044], [3.142, 1.127, 2.106], [0.029, 2.85, 1.853], [7.107, 1.812, 3.993], [8.682, 7.168, 1.662], [3.059, 3.485, 5.447], [8.919, 9.843, 3.077], [2.474, 6.985, 3.719], [4.413, 8.06, 2.985], [6.744, 5.045, 7.873], [4.411, 7.405, 9.423], [3.649, 6.21, 1.691], [5.543, 2.965, 8.447], [9.099, 7.206, 5.239], [2.302, 9.275, 5.805], [0.366, 3.809, 0.712], [8.266, 8.941, 9.368], [9.284, 4.71, 0.28], [4.337, 9.956, 4.922], [1.329, 1.834, 4.752], [1.864, 1.08, 1.556], [5.792, 7.46, 5.966], [1.22, 6.71, 4.335], [4.859, 7.424, 7.082], [2.244, 4.028, 9.24], [4.619, 5.494, 5.596], [8.591, 4.177, 9.238], [4.867, 1.917, 0.537], [4.541, 9.557, 0.348], [7.559, 9.631, 3.216]], "Si": [[6.358, 4.403, 1.181], [8.9, 3.575, 3.19], [4.656, 3.233, 3.266], [6.993, 5.856, 3.812], [9.635, 8.73, 1.788], [8.867, 1.246, 8.042]]}}, "run_times": ["melt and quenches on learned NEPs in LAMMPS, and an anneal on PET-MAD-S 1.6, 6 runs (100 atoms): 3,461 to 6,234 s each on 4 vCPUs (AMD EPYC, Intel Xeon).", "r²SCAN+rVV10 relaxation in VASP, 5 runs (100 atoms): 261 to 769 s each on 16 vCPUs (AMD EPYC, Intel Xeon).", "a step, with no result, 4 runs: 50 to 68 s each on 16 vCPUs (AMD EPYC, Intel Xeon).", "r²SCAN+rVV10 elastic constants in VASP, 5 runs (100 atoms): 740 to 1,098 s each on 16 vCPUs (AMD EPYC).", "HSE06 levels in VASP, 4 runs (100 atoms): 67 to 102 s each on 16 vCPUs (AMD EPYC, Intel Xeon).", "r²SCAN optical spectrum in VASP, 4 runs (100 atoms): 204 to 445 s each on 16 vCPUs (AMD EPYC, Intel Xeon)."]}